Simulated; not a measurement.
{"conductor": "CoSi2 (fluorite)", "fault": "antiphase boundary on (0 1 1), with the vector 1/2[1 0 0]", "series": ["Planar faults in CoSi2 (fluorite)", "The antiphase boundary on (0 1 1), with the vector 1/2[1 0 0], in fluorite conductors"], "method_of_the_energies": "Plane-wave PAW DFT in our DFT code, at 0 K, without vibrations or spin–orbit coupling. The periodic cell has 66 atoms, and two faults about 21 Å apart, which an inversion makes alike. r²SCAN relaxed its atoms (to 0.015 eV/Å, on a coarser mesh, and without the program's test for saddles) and its third vector. The energies are single points on a mesh of 604 k-points in the whole zone, in 2 layers along the normal, with a Gaussian smearing of 0.15 eV extrapolated to none, and with the search for lower electronic states on. Those in PBEsol and RPBE are on r²SCAN's structures, scaled evenly to each method's own bulk volume. The plane waves fade out smoothly around 510 eV in r²SCAN, 450 eV in PBEsol and 450 eV in RPBE. The fault's energy is the excess over the perfect crystal, on the same k-points in the plane, so that much of their error cancels.", "method_of_the_resistance": "Landauer transmission at zero bias between two semi-infinite perfect crystals, from plane-wave PAW DFT in our DFT code, in r²SCAN, PBEsol and LAK (the meta-GGA of Lebeda, Aschebrock and Kümmel), all on one structure. The junction's potential comes from a slab of 84 atoms, with about 15 Å or more of each crystal, k-points that span 38 Å or more, a Gaussian smearing of 0.1 eV and no search for lower electronic states. The program then solved that slab again with Fermi–Dirac occupations at 300 K, on k-points that it chose for an error of 2% in the resistance (252 inequivalent ones in r²SCAN, where the table of runs counts the first run's). Each crystal's potential comes from a bulk run of its own. The plane waves fade out smoothly around 510 eV in r²SCAN, 390 eV in PBEsol and 570 eV in LAK. The conductance per area, G, is averaged over the electrons' energies at 300 K, with the atoms at rest, and is summed over 767 inequivalent k-points in r²SCAN, which the program refined. With G₁ and G₂ the perfect crystals' ballistic conductances, the specific resistance is 1/G − (1/G₁ + 1/G₂)/2, a formula that takes the arriving electrons' directions to be randomised. 1 fΩ m² is 10⁻¹⁵ Ω m². The junction is one fault of the periodic cell, cut midway to the next on each side, and not relaxed again.", "structure_found_by": "The crystal above a plane was moved by the vector. r²SCAN relaxed that from a shaken start, in its smallest repeat. So it's the sharp fault, with no search for a wider or rebuilt one.", "tests": "For four faults in Cu, Ru and NiAl, a cell about 1.5 times as long, on finer meshes, changed the energy by under 1% and the resistance by under 3%. On 15 ordered grain boundaries in 11 conductors, 25 Å of each crystal in the slab changed the resistance by at most 0.5%. As a second code, SIESTA with TBtrans repeated 21 of our smaller general boundaries and faults in PBEsol, on the same structures and by the same formula. Of those, 9 had guests, and all were drawn at random. Our DFT code's whole resistance differed from SIESTA's by a median 0.9%, and by at most 19%.", "lab_check": "We found no usable measurement of the resistance of a boundary or fault in such a compound. On elemental metals' clean boundaries this method missed its lab check, as in earlier studies, since real polycrystals resisted up to several times as much. These energies haven't been compared with measurements.", "geometry": {"r²SCAN_lattice_constants_A": [5.316, 5.316, 5.316], "further_slide_as_it_relaxed_A": 0.0}, "energy_J_m2": {"r²SCAN": 0.376, "PBEsol": 0.313, "RPBE": 0.344}, "resistance": {"r²SCAN": {"specific_resistance_fOhm_m2": 1.28, "conductance_per_fOhm_m2": 0.3953, "perfect_crystal's_ballistic_conductance_per_fOhm_m2": 0.798, "percent_of_channels_reflected": 50.5, "program's_estimate_of_the_k_sum's_error_in_the_conductance_percent": 1.1}, "PBEsol": {"specific_resistance_fOhm_m2": 1.27, "conductance_per_fOhm_m2": 0.3975, "perfect_crystal's_ballistic_conductance_per_fOhm_m2": 0.805, "percent_of_channels_reflected": 50.6, "program's_estimate_of_the_k_sum's_error_in_the_conductance_percent": 1.0}, "LAK": {"specific_resistance_fOhm_m2": 1.3, "conductance_per_fOhm_m2": 0.391, "perfect_crystal's_ballistic_conductance_per_fOhm_m2": 0.794, "percent_of_channels_reflected": 50.7, "program's_estimate_of_the_k_sum's_error_in_the_conductance_percent": 1.1}}, "its_range_across_methods_as_percent_of_their_mean": 1.9, "resistivity_that_one_such_fault_across_a_line_every_10_nm_would_add_uOhm_cm": {"r²SCAN": 12.8, "PBEsol": 12.7, "LAK": 13.0}, "copper_by_the_same_methods": {"of": "the mean of six asymmetric high-angle grain boundaries", "specific_resistance_fOhm_m2": {"r²SCAN": 0.185, "PBEsol": 0.184, "LAK": 0.19}, "this_one's_over_that": {"r²SCAN": 6.9, "PBEsol": 6.9, "LAK": 6.8}}, "the_fault": {"about": "In r²SCAN, against the perfect crystal with as many atoms. An atom is disturbed if its dozen or so nearest neighbours lie, as a root mean square, over 0.23 Å from their places on either side, where one of the wrong element counts as missing.", "repeat's_area_A2": 20.0, "excess_volume_A3_per_A2": 0.02, "disturbed_atoms_per_nm2": 40.0, "thickness_of_their_layer_A": 5.6, "change_in_pairs_within_2.48_A_per_nm2": {"Si–Si": 0.0, "Si–Co": 0.0, "Co–Co": 0.0}, "shortest_distances_A": {"Si–Si": {"here": 2.56, "in_the_bulk": 2.66}, "Si–Co": {"here": 2.22, "in_the_bulk": 2.3}, "Co–Co": {"here": 2.55, "in_the_bulk": 3.76}}, "roomiest_hole's_distance_to_its_atoms_A": {"here": 2.3, "in_the_bulk": 2.3}}, "structure": {"repeat_in_the_plane_A": [[3.7587, 0.0, 0.0], [0.0, 5.3155, 0.0]], "lower_crystal": {"fills_the_heights_below_A": -0.94, "vectors_A": [[-3.7587, 0.0, 0.0], [0.0, -5.3155, 0.0], [1.8794, 2.6578, 1.8793]], "atoms_A": [["Co", 1.879, 2.658, -1.879], ["Si", 1.879, 1.329, 0.0], ["Si", 1.879, -1.329, 3.759]]}, "atoms_between_A": [["Si", 1.879, 1.327, 0.0], ["Si", 1.879, 3.988, 0.0], ["Co", 0.0, 0.0, 0.0], ["Co", 1.879, 2.658, 1.877], ["Si", 0.0, 1.33, 1.88], ["Si", 0.0, 3.986, 1.88], ["Si", 1.878, 3.984, 3.759], ["Si", 1.879, 1.333, 3.76], ["Co", -0.001, 0.001, 3.762], ["Si", -0.002, 1.327, 5.63], ["Si", -0.002, 3.991, 5.631], ["Co", 1.878, 2.659, 5.65], ["Si", 1.877, 3.962, 7.511], ["Si", 1.877, 1.356, 7.511], ["Co", -0.002, 0.001, 7.541], ["Si", -0.002, 1.283, 9.353], ["Si", -0.002, 4.036, 9.353], ["Co", 1.877, 2.659, 9.482], ["Co", -0.002, 2.659, 11.211], ["Si", 1.877, 1.283, 11.34], ["Si", 1.877, 4.036, 11.34], ["Co", 1.877, 0.002, 13.152], ["Si", -0.003, 3.963, 13.182], ["Si", -0.002, 1.356, 13.182], ["Co", -0.003, 2.66, 15.044], ["Si", 1.876, 1.328, 15.062], ["Si", 1.876, 3.992, 15.063], ["Co", 1.876, 0.003, 16.931], ["Si", -0.004, 3.987, 16.933], ["Si", -0.004, 1.335, 16.934], ["Si", 1.875, 1.334, 18.813], ["Si", 1.875, 3.99, 18.813], ["Co", 3.754, 2.662, 18.816], ["Si", 3.753, 3.993, 20.693], ["Si", 3.753, 1.332, 20.693], ["Co", 1.874, 0.005, 20.693]], "upper_crystal": {"fills_the_heights_above_A": 21.633, "vectors_A": [[-3.7587, 0.0, 0.0], [0.0, -5.3155, 0.0], [1.8794, 2.6578, 1.8793]], "atoms_A": [["Co", -0.005, 7.978, 15.055], ["Si", -0.005, 6.649, 16.934], ["Si", -0.005, 3.991, 20.693]]}}, "run_times": ["r²SCAN relaxation of the bulk, in our DFT code (3 atoms): 9 s on 16 vCPUs (AMD EPYC).", "r²SCAN relaxation of the faulted cell, in our DFT code (66 atoms): 13 s on one H200.", "r²SCAN single points of the grains' perfect crystals, in our DFT code, 2 runs (3 atoms): 8 to 14 s each on one H200.", "r²SCAN single point of the bicrystal, in our DFT code (66 atoms): 43 s on one H200.", "PBEsol relaxation of the bulk, in our DFT code (3 atoms): 7 s on 16 vCPUs (AMD EPYC).", "PBEsol single point of the bicrystal, in our DFT code (66 atoms): 29 s on one H200.", "PBEsol single points of the grains' perfect crystals, in our DFT code (3 atoms): 17 s on one H100.", "RPBE relaxation of the bulk, in our DFT code (3 atoms): 10 s on 16 vCPUs (AMD EPYC).", "RPBE single point of the bicrystal, in our DFT code (66 atoms): 34 s on one H200.", "RPBE single points of the grains' perfect crystals, in our DFT code (3 atoms): 13 s on one H100.", "r²SCAN transmission in our DFT code (84 atoms): 89 s on one H200.", "PBEsol transmission in our DFT code (84 atoms): 71 s on one H100.", "LAK transmission in our DFT code (84 atoms): 103 s on one H200."]}